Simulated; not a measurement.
{"formula": "MoOF2", "space_group": "Immm", "property": "band gap", "method": {"name": "HSE06, without phonons or spin–orbit coupling", "program": "dft", "known_error": "In our tests HSE06 left no gap in two magnets that are measured to have one of about 1 eV or more."}, "notes": ["The calculation keeps the crystal's symmetry, so it could miss a gap that needs orbitals or charges to order, or atoms to pair.", "Spin–orbit coupling, which is left out, can open a gap in a partly filled 4d or 5d shell.", "An atomic sphere holds only a third to three quarters of a 4d or 5d ion's spin.", "The remaining notes are on the crystal's structure and ground state.", "r²SCAN+U+rVV10 can choose the wrong magnetic order, or give one to a crystal that really has none."], "caution": "The crystal's structure or ground state is in some doubt; see the notes after the results.", "values": {"band_gap_eV": 0.0, "sizes_of_the_largest_moments_within_atomic_spheres_μB": {"Mo": 1.08, "O": 0.1}}, "structure": {"cell": {"a": 3.274, "b": 3.778, "c": 8.376}, "sites": [["Mo", "2a", 0, 0, 0], ["O", "2d", 0.5, 0, 0.5], ["F", "4j", 0.5, 0, 0.1511]], "relaxed_in": "r²SCAN+U+rVV10 (U = 2.7 eV on Mo)", "starting_structure": "a calculated one from the Open Quantum Materials Database"}, "ground_state": {"method": "r²SCAN+U+rVV10", "program": "dft", "energy_above_hull_meV_per_atom": 86, "band_gap_eV": 0.0, "magnetic_order": "antiferromagnetic", "kind_of_order_is_decided_in_this_method": false}, "notes_on_the_results": {"notes": ["The remaining notes are on the crystal's structure and ground state.", "The crystal's relaxation began in space group C2/m with 8 atoms in the primitive cell, and ended within 0.03 Å of the higher symmetry of space group Immm.", "Another structure of this formula, one from our own calculations in space group Pbam, lies 7 meV per atom below the crystal.", "The magnetic order is undecided, since the states that were compared may fill their orbitals differently.", "A U works against bonds between atoms of Mo or W, and favours moments in their place. In this crystal, atoms of Mo or W have moments, and their polyhedra share edges or faces. Not all such neighbours really bond. But if these do, their moments, their couplings and the gap may be false, and a form with shorter bonds may be more stable. An oxide may also seem much more stable than it is: of 36 with such moments, the U lowered the energy above the hull in 28, and by over 100 meV per atom in 11.", "The crystal comes out as a metal with its U, which suits insulators: a U favours moments, and an order of charges or orbitals that would open a gap can be missed."]}, "run_times": {"this_property": ["HSE06 single point with band energies, 2 runs (8 atoms, 128 k-points, bands at 5 k-points, spin-polarised): 23 to 36 s each on 16 vCPUs (AMD EPYC).", "PBEsol+U single point, 6 runs (8 atoms, 30 k-points, spin-polarised): 5 to 6 s each on 4 vCPUs (AMD EPYC), summing to 34 s.", "PBEsol+U search for the lowest filling of the orbitals (8 atoms, 30 k-points, spin-polarised, light settings): 3 s on 4 vCPUs (AMD EPYC).", "Together these used 18 vCPU-minutes."]}}